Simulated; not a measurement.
{"formula": "ZnGa2O4", "space_group": "Imma", "property": "orbital make-up of the electronic states", "method": {"name": "r²SCAN, with Löwdin's projections of the states", "program": "our DFT code", "known_error": "In our tests on 61 crystals, our DFT code and VASP agreed within 0.05 eV on a centre and 1 point on a share nine times in ten, but another choice of orbitals often changes a share by 10 to 60% of itself, and typically moves a centre by 0.1 eV, or by 0.3 for an early metal's d and 0.7 for a metal's p."}, "notes": ["Our DFT code projects the states on free atoms' orbitals, made orthogonal by Löwdin's method, and our own script averages over energy, so counts and shares are approximate.", "A shell's centre is the mean energy of the middle 80% of its filled states, over all its element's atoms, and its marks are the means around their 10% and 90% points. Its count includes its share of the bonds, so a formally empty shell has one too.", "What a shell has below the lowest energy that is counted, as in the 2s bands of N, O and F, is left out, so its count can be short.", "In our tests against measurement (in arXiv:1505.05245 and arXiv:2007.11150), r²SCAN put the d states of Zn and Cd 1.6 to 3.2 eV too high.", "Energies are from the valence-band top, and states are counted down to −12 eV, or −17 for Zn 3d and Ga 4s. A shell may have gaps between its marks, so its centre is a mean and needn't be a level. Weight in a distant band can pull a mark far out, and the centre too.", "The shares of the highest filled and the lowest empty state are means over any states that are degenerate with them. Those within 0.3 eV can differ, since a flatter band nearby can outweigh that state.", "The remaining notes are on the crystal's structure and ground state.", "The gap of an oxide of Zn, Cd, In or tetravalent Sn in r²SCAN is often half the real one."], "caution": "Some of these results are doubtful; see the notes after them.", "values": {"filled_shells": {"Zn 3d": {"electrons_per_atom": 9.9, "centre_eV": -4.22, "lower_mark_eV": -5.5, "upper_mark_eV": -1.9}, "Ga 4s": {"electrons_per_atom": 0.5, "centre_eV": -6.32, "lower_mark_eV": -7.7, "upper_mark_eV": -3.8}, "Ga 4p": {"electrons_per_atom": 0.7, "centre_eV": -4.27, "lower_mark_eV": -6.4, "upper_mark_eV": -2.2}, "O 2p": {"electrons_per_atom": 5.1, "centre_eV": -3.17, "lower_mark_eV": -6.2, "upper_mark_eV": -0.8}}, "shares_within_0.3_eV_of_the_valence_band_top_percent": {"O 2p": 79, "Zn 3d": 19, "the rest": 1}, "shares_within_0.3_eV_of_the_conduction_band_bottom_percent": {"Ga 4s": 47, "O 2p": 5, "Ga 4p": 3, "the rest": 45}, "shares_of_the_highest_filled_state_percent": {"O 2p": 80, "Zn 3d": 19, "the rest": 1}, "shares_of_the_lowest_empty_state_percent": {"Ga 4s": 50, "Ga 4p": 1, "O 2p": 1, "the rest": 48}}, "structure": {"cell": {"a": 5.811, "b": 5.934, "c": 8.328}, "sites": [["Zn", "4c", 0.25, 0.25, 0.25], ["Ga", "4a", 0, 0, 0], ["Ga", "4e", 0, 0.25, 0.6347], ["O", "8h", 0, 0.005, 0.2354], ["O", "8i", 0.2352, 0.25, 0.9979]], "relaxed_in": "r²SCAN", "starting_structure": "a guess, made by putting other elements into another crystal's structure, and relaxing or resizing it with learned potentials"}, "ground_state": {"method": "r²SCAN", "program": "our DFT code", "energy_above_hull_meV_per_atom": 57, "magnetic_order": "none"}, "notes_on_the_results": {"notes": ["The rest of the states lies in shells that aren't named, such as most elements' outer s, or in no orbital, as between the atoms. At the conduction-band bottom it is so large that the named shells are a poor description. Most metals' empty p shells aren't projected on, so their neighbours' counts and shares take in part of that weight.", "The remaining notes are on the crystal's structure and ground state.", "The crystal lies 57 meV per atom above another structure of this formula, one from the Materials Project in space group Fd-3m."]}, "run_times": {"this_property": ["Our DFT code, r²SCAN single point with density of states (14 atoms, 6×6×6 k-mesh, 12×12×12 k-mesh for the density of states): 17 s on 16 vCPUs (AMD EPYC)."]}}